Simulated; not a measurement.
{"fragment": "CHCHCHCHCHO", "formula": "C5H5O", "face": "Mo(110)", "about": "Part of a network of reactions for the thermal atomic layer deposition of Mo on itself. The slab was cut from the crystal at rev-vdW-DF2's lattice (a = 3.149 Å), and is 6.7 Å thick, with its lowest 50% of atoms held. In rev-vdW-DF2's tests of this slab with Cl, CO and an adatom, a finer k-mesh than the energies' moved an energy of adsorption by up to 0.03 eV (1.5%), a wider cell (where the site was the same) by 0.02 eV (0.8%), and more held layers by 0.02 eV (0.9%), where the percentages are of those energies' mean size. ", "method": "Plane-wave PAW DFT. rev-vdW-DF2 made the structures and vibrations, from starts that learned potentials proposed, and r²SCAN+rVV10, optB88-vdW and RPBE are single points on those structures. optB88-vdW is close kin to rev-vdW-DF2, so their agreement shows little, and RPBE has no dispersion, so it binds large fragments too weakly. A star marks what is adsorbed. Each fragment is alone in its cell on a clean face, where a film that grows is crowded and rough. Energies are electronic, with no zero-point energy unless they say so. The slab is Mo64, with its lowest 32 atoms held, in a cell of 1.12 nm² by 22.5 Å, with a dipole correction. Its k-mesh is 2×2 shifted for structures and 3×3 for energies, which are extrapolated from a Gaussian smearing of 0.2 eV. Each energy had a search for lower electronic states. rev-vdW-DF2's also tested for a magnet, and the other methods have spin only where it found one. Free molecules and solids were relaxed in rev-vdW-DF2 too, in cells and meshes of their own, and each method has one cutoff for them and the slab. Atoms count as bonded within 1.22 times the sum of their covalent radii plus 0.1 Å, and hollows of different stacking aren't told apart. Wavenumbers are with the slab held still, so by the reduced mass the stretch of a bond to one of its atoms is too low, by up to about half where that atom is much the lighter.", "search": "The learned potential PET-MAD relaxed 112 starts, which were made by docking it at random sites. It then tried 96 changes to the lowest. Another learned potential relaxed 144 more starts. DFT relaxed 5 of the proposed structures.", "known_errors": ["Against 9 binding energies of H, O and small molecules on Ru, Rh and Ir, derived from measurements, the mean absolute error was 0.33 eV (29% of the mean size) in rev-vdW-DF2, 0.49 (43%) in r²SCAN+rVV10, 0.33 (29%) in optB88-vdW and 0.29 (25%) in RPBE. In rev-vdW-DF2, all of them were too strong. RPBE's error is mostly that of NH₃ and two alkanes, which it binds too weakly or not at all. In rev-vdW-DF2, 7 differences between them of over 0.2 eV (0.61 on average) were 25% off, and 100% had the right sign. So rev-vdW-DF2 missed our pass mark (0.2 eV and 25%, with differences under 50% off and 85% right in sign). Trends between faces are barely tested. No measured case had a halogen, a precursor or a large ligand, or was on Mo or a compound.", "A random 75 early fragments were searched again, about three times as hard and from another seed. In rev-vdW-DF2 that found a state over 0.1 eV lower (3% of a mean formation energy) in 6 of them, by at most 0.8 eV. The larger ones among them had had about 50 to 65 starts on PET-MAD, where later ones have 112."], "first_starts_that_became_something_else_on_PET-MAD": {"CHCCHCHCHO* + H*": 2, "cyclo[CH(O)CHCHCHCH]*": 2}, "formation_energy_eV": {"reaction": "5 CH4(g) + H2O(g) → CHCHCHCHCHO* + 8.5 H2(g)", "rev-vdW-DF2": 2.87, "r²SCAN+rVV10": 3.3, "optB88-vdW": 2.96, "RPBE": 5.2, "range": "2.33 eV, 65% of their mean size (0.43 eV without RPBE)", "signs": "agree"}, "in_rev-vdW-DF2": {"bonded": "C to 3 Mo; H to 1 Mo; C to 1 Mo; C to 2 Mo (×3); O to 2 Mo", "bonds_to_the_slab_Å": {"C1–Mo(s)": [2.15, 2.2, 2.33], "H2–Mo(s)": [2.0], "C3–Mo(s)": [2.28], "C5–Mo(s)": [2.49, 2.66], "C7–Mo(s)": [2.17, 2.58], "C9–Mo(s)": [2.38, 2.41], "O11–Mo(s)": [2.12, 2.2]}, "own_bonds_Å": {"C1–H2": 1.15, "C1–C3": 1.43, "C3–C5": 1.43, "C5–C7": 1.46, "C7–C9": 1.46, "C9–O11": 1.39}, "bader_charge_e": -1.88, "bader_charges_e": {"C1": -0.65, "C3": -0.14, "C5": -0.16, "C7": -0.28, "C9": 0.27, "O11": -1.09}, "work_function_eV": {"clean": 4.84, "with_it": 4.27}, "d_band_centre_of_the_bonded_atoms_when_clean_eV": -0.21, "largest_move_of_a_slab_atom_Å": 0.21, "wavenumbers_cm-1": "156 195 225 269 288 340 395 420 453 477 501 521 647 713 753 766 834 887 1011 1037 1058 1106 1149 1169 1245 1297 1347 1381 2411 2669 2982 3051 3065", "poses_and_their_eV_above_it_on_the_structures_mesh": [["C to 3 Mo; H to 1 Mo; C to 1 Mo; C to 2 Mo (×3); O to 2 Mo", 0.0], ["C to 3 Mo (×2); H to 1 Mo; C to 1 Mo (×2); C to 2 Mo; O to 2 Mo", 0.04], ["C to 3 Mo; C to 2 Mo (×3); C to 1 Mo; O to 2 Mo", 0.17], ["C to 3 Mo; C to 2 Mo (×4); H to 1 Mo; O to 2 Mo", 0.26]], "structure_Å": "C1 0.00 0.00 1.56; H2 0.85 -0.68 1.95; C3 -1.19 -0.25 2.31; H4 -1.27 -1.08 3.02; C5 -2.19 0.77 2.26; H6 -3.13 0.64 2.80; C7 -1.71 2.12 1.96; H8 -0.64 2.35 2.23; C9 -2.64 3.23 1.99; H10 -3.43 3.25 2.76; O11 -2.12 4.48 1.70; Mo(s) -1.69 -0.75 0.14; Mo(s) 1.16 -0.87 -0.02; Mo(s) 0.14 1.72 0.20; Mo(s) -2.69 1.80 0.05; Mo(s) -3.52 4.41 0.11; Mo(s) -0.71 4.36 0.02"}, "run_times": ["a search for a fragment's poses with the learned potential PET-MAD (75 atoms): 353 s on 16 vCPUs (AMD EPYC).", "relaxations with a learned potential, and not DFT (75 atoms): 20 s on one shared H100.", "rev-vdW-DF2 relaxation of a slab, 6 runs (64 to 75 atoms): 29 to 138 s each on 16 vCPUs (AMD EPYC).", "rev-vdW-DF2 single point on a slab, with a search for lower electronic states, 4 runs (64 to 75 atoms): 19 to 473 s each on 16 vCPUs (AMD EPYC).", "r²SCAN+rVV10 single point on a slab, with a search for lower electronic states, 2 runs (64 to 75 atoms): 123 to 208 s each on 16 vCPUs (AMD EPYC).", "optB88-vdW single point on a slab, with a search for lower electronic states, 2 runs (64 to 75 atoms): 37 to 61 s each on 16 vCPUs (AMD EPYC).", "RPBE single point on a slab, with a search for lower electronic states, 2 runs (64 to 75 atoms): 32 to 57 s each on 16 vCPUs (AMD EPYC).", "rev-vdW-DF2 force constants of an adsorbate by finite differences in the DFT code, 2 runs (75 atoms): 548 to 610 s each on 16 vCPUs (AMD EPYC)."]}